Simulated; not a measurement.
{"formula": "Hf2CrRh", "space_group": "P4/mmm", "property": "magnetic ground state among collinear orders", "method": {"name": "r²SCAN", "program": "dft", "known_error": "On metals of V to Ni other than oxides and halides in our tests, it told rightly whether a magnet has a net moment or is an antiferromagnet in 82 of 96, made strong magnets' net moments 14% too large on average, and gave moments to 13 of 22 that have no magnetic order. Its competing phases and elements may have used any of our builds. Put on one zero, their energies agreed within 0.13 meV per atom in nine of ten, but about one magnetic run in fifty ended in another state."}, "notes": ["The moments are spins alone, and a site's is that within a sphere whose radius is about 0.4 of its atom's shortest bond.", "The values with spin–orbit coupling rest on a further run, with no atom moved and the spins started along c. All the others leave it out.", "Moments that are too large can reverse the polarisation's sign, as they do in iron.", "r²SCAN puts the magnetic metals Cr, Fe and Co too low in energy beside many of their compounds, so one that has been made can seem unstable, most of all where that element is among its competing phases.", "In our tests r²SCAN made most magnetic metals' net moments too large, a few by over half. A weak moment can be several times too large, and even a large one may not be real."], "caution": "Some of these results are doubtful; see the notes after them.", "structure": {"cell": {"a": 3.222, "c": 6.516}, "sites": [["Hf", "2g", 0, 0, 0.2473], ["Cr", "1c", 0.5, 0.5, 0], ["Rh", "1d", 0.5, 0.5, 0.5]], "relaxed_in": "r²SCAN", "starting_structure": "a calculated one from the Alexandria database"}, "values": {"magnetic_order": "ferromagnetic", "kind_of_order_is_decided_in_this_method": false, "net_moment_μB_per_formula_unit": 1.06, "magnetisation_T": 0.18, "site_moments_μB": {"Hf": -0.17, "Cr": 1.69, "Rh": -0.13}, "spin_polarisation_at_fermi_level_percent": -49, "with_spin_orbit": {"sizes_of_spin_moments_μB": {"Hf": 0.17, "Cr": 1.69}, "net_spin_moment_μB_per_formula_unit": 1.07}, "without_it_on_the_same_k_points": {"sizes_of_spin_moments_μB": {"Hf": 0.17, "Cr": 1.69}, "net_spin_moment_μB_per_formula_unit": 1.05}, "list_of_orders": [{"order": "parallel spins", "energy_meV_per_magnetic_atom": 0}, {"order": "spins opposed in none of the Cr–Cr pairs at 3.22 Å, none at 4.56 Å and all at 6.51 Å", "energy_meV_per_magnetic_atom": 3.3}, {"order": "spins opposed in 1/4 of the Cr–Cr pairs at 3.22 Å, half at 4.56 Å and none at 6.51 Å", "energy_meV_per_magnetic_atom": 73}, {"order": "spins opposed in half of the Cr–Cr pairs at 3.22 Å, half at 4.56 Å and none at 6.51 Å", "energy_meV_per_magnetic_atom": 103}, {"order": "spins opposed in all of the Cr–Cr pairs at 3.22 Å, none at 4.56 Å and none at 6.51 Å", "energy_meV_per_magnetic_atom": 219}]}, "ground_state": {"method": "r²SCAN", "program": "dft", "energy_above_hull_meV_per_atom": 45}, "notes_on_the_results": {"notes": ["By their coarse meshes of k-points, the list's energies can be several meV off.", "The polarisation is averaged over about 0.1 eV, and is negative since it favours the minority spin.", "The magnetic order is undecided, since the lowest states are too close to rank with confidence. One of them has opposed spins and no net moment, and the values are for another.", "This is the lowest state found from 13 collinear starts. The list's distances and energies, per Cr, are from rougher runs with fewer k-points, on the structure relaxed from parallel spins. With the two compared states relaxed and with the full k-points, the best other state lies 2.7 meV per Cr higher. The list leaves out further states, from +107 up."]}}